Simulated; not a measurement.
{"formula": "Ga4SbAs3", "space_group": "P-43m", "property": "surface energy and band edges", "of": {"face": "(2 1 0)", "termination": "half a plane of SbAs, with Ga at 0.58 Å beneath it as cut"}, "method": {"name": "r²SCAN+rVV10 on a slab, with HSE06 for the band edges that are marked so", "program": "dft", "known_error": "In our tests on ten faces, ionisation energies were on average 0.4 eV off in HSE06 and 0.8 in r²SCAN, and up to 1.1 and 1.7 too low (MgO), and seven faces' affinities 0.3 and 0.4 eV off on average, and up to 0.9 and 1.2; the surface energy is untested."}, "notes": ["The band edges are the crystal's own, and leave out the face's states in the gap.", "The cut leaves half of one plane on each side, and a face that ends in a whole plane can have very different values.", "The cut breaks 8.1 Ga–As (2.47 Å) and 2.7 Ga–Sb (2.58 Å) bonds per nm², for the two new faces together.", "The slab is bare and stoichiometric. A learned potential (PET-OMat) chose its cut and starting positions, from which r²SCAN+rVV10 relaxed it, with its middle held. A reconstruction may have been missed.", "The remaining notes are on the crystal's structure and ground state.", "The ground state's two gaps alone don't show whether spin–orbit coupling has inverted the bands.", "With spin–orbit coupling a gap in r²SCAN+rVV10 is usually too narrow, unless the bands are inverted, so it needn't be nearer the real one than the gap without."], "caution": "Some of these results are doubtful; see the notes after them.", "values": {"surface_energy_J_per_m2": 1.08, "ionisation_energy_eV": 4.97, "electron_affinity_eV": 4.51, "ionisation_energy_hse06_eV": 5.12, "electron_affinity_hse06_eV": 4.29, "filled_surface_states_above_valence_top_eV": 0.53, "tensile_surface_stress_averaged_over_directions_N_per_m": 0.8, "outer_atoms_move_out_from_slab_middle_A": {"As": 0.04, "Sb": -0.02}}, "structure": {"cell": {"a": 5.764}, "sites": [["Ga", "4e", 0.2584, 0.2584, 0.2584], ["Sb", "1a", 0, 0, 0], ["As", "3c", 0, 0.5, 0.5]], "relaxed_in": "r²SCAN+rVV10", "starting_structure": "an ordered model of a disordered alloy, made by putting other elements into a structure from the Materials Project or the Crystallography Open Database and relaxing it with the learned potential PET-OMat", "slab": {"atoms": 96, "thickness_A": 15.5, "surface_cell": {"a": 11.53, "b": 12.89, "gamma": 90.0}}}, "ground_state": {"method": "r²SCAN+rVV10", "program": "dft", "energy_above_hull_meV_per_atom": 29, "magnetic_order": "none"}, "notes_on_the_results": {"notes": ["Relaxing forms new Sb–As bonds of 2.72 Å.", "It moves Ga atoms by up to 1.3 Å, so the values are of a face that has rearranged, and may no longer end as it was cut.", "The values leave out spin–orbit coupling, which takes the crystal's gap from 0.46 to 0.32 eV, and can move both band edges. If it inverts the bands, the real face may have states that cross the gap.", "Another cut of this face gives 1.05 J/m², as the mean of its two sides.", "Another cut of this face, which the learned potential puts about as low or lower, wasn't calculated to the end or failed a check.", "The remaining notes are on the crystal's structure and ground state.", "In r²SCAN+rVV10, a gap as narrow as this crystal's is often half the real one, or less."]}, "run_times": {"this_property": ["The learned potential PET-OMat, first guess at the structure, which DFT may not use (8 atoms): 10 s on 4 vCPUs (Intel Xeon).", "The learned potential PET-OMat, screening and relaxations of candidate slabs, 3 runs (at most 128 atoms): from 52 s (1 face) to 2.8 min (9 faces) on 16 vCPUs, summing to 4.7 min.", "r²SCAN+rVV10 single point, 21 runs: from 23 s (24 atoms, 20 k-points, cell with vacuum) to 7.7 min (96 atoms, 25 k-points, cell with vacuum) on 16 vCPUs, summing to 44 min.", "r²SCAN+rVV10 single point, 5 runs: from 17 s (8 atoms, 180 k-points) to 73 s (8 atoms, 1,300 k-points) on 4 vCPUs (AMD EPYC), summing to 2.7 min.", "r²SCAN+rVV10 relaxation in a fixed cell, 11 runs (cell with vacuum): from 25 s (24 atoms, 12 k-points, 4 steps) to 8.7 min (96 atoms, 12 k-points, 8 steps) on 16 vCPUs (AMD EPYC), summing to 25 min.", "r²SCAN+rVV10 single point with band energies, 5 runs (cell with vacuum): from 67 s (40 atoms, 20 k-points, bands at 22 k-points) to 9.8 min (96 atoms, 25 k-points, bands at 14 k-points) on 16 vCPUs (AMD EPYC), summing to 20 min.", "r²SCAN+rVV10 single point with band energies (8 atoms, 5×5×5 k-mesh, bands at 1 k-point): 8 s on 4 vCPUs (AMD EPYC).", "HSE06 single point with band energies (8 atoms, 5×5×5 k-mesh, bands at 1 k-point): 28 s on 16 vCPUs (AMD EPYC).", "HSE06 single point, 3 runs (6 k-points, cell with vacuum): from 5.0 min (24 atoms) to 61 min (48 atoms) on 16 vCPUs (AMD EPYC), summing to 2.1 h.", "HSE06 single point, 2 runs (64 atoms, 4 k-points, cell with vacuum): 2.0 to 2.5 h each on 32 vCPUs (Intel Xeon).", "Together these used 203 vCPU-hours.", "These runs were for 6 cuts of its faces together."]}}